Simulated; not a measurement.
{"formula": "Cu4AuZn3", "space_group": "Pmma", "property": "Mössbauer parameters", "of": {"nucleus": "197Au"}, "method": {"name": "r²SCAN", "program": "dft", "known_error": "Those of linear gold(I) were 11 to 38% too small, and those of square-planar gold(III) up to 1.9 mm/s off, most of all where the measured one is near zero."}, "notes": ["Spin–orbit coupling is left out, which can move the gradients at and beside Au. In our tests it moved some heavy elements' by next to nothing, and Bi's in Bi₂Se₃ by over half.", "The line was fitted to shifts from −1.47 to +2.45 mm/s, so one outside that range may be further off."], "caution": "Some of these results are doubtful; see the notes after them.", "structure": {"cell": {"a": 8.559, "b": 5.499, "c": 4.43}, "sites": [["Cu", "4g", 0, 0.2627, 0], ["Cu", "4k", 0.25, 0.2624, 0.3577], ["Au", "2c", 0, 0, 0.5], ["Zn", "2d", 0, 0.5, 0.5], ["Zn", "2e", 0.25, 0, 0.8799], ["Zn", "2f", 0.25, 0.5, 0.8668]], "relaxed_in": "r²SCAN", "starting_structure": "a calculated one from the Alexandria database"}, "values": {"sites": {"Au": {"isomer_shift_mm_per_s": null, "quadrupole_splitting_mm_per_s": 0.31}}}, "ground_state": {"method": "r²SCAN", "program": "dft", "energy_above_hull_meV_per_atom": 19, "magnetic_order": "none"}, "notes_on_the_results": {"notes": ["The parameters are for atoms at rest. Velocities are for the γ ray of 77.3 keV. The splitting has the sign of eQVzz, for the ground level's tabulated quadrupole moment Q of +547 mb (Stone, IAEA, INDC(NDS)-0833, 2021).", "At Au the isomer shift comes out as +2.52 mm/s.", "At Au, a coarser mesh of k-points changes the quadrupole splitting by 0.11 mm/s.", "So its gradient, in 10²¹ V/m², isn't given as a value: Vzz = +2.85 towards a neighbouring Zn and η = 0.51.", "By Löwdin's projections in the DFT code, Au's d orbitals hold 9.76 electrons, and dxy + dx²−y² − (dxz + dyz)/2 − dz² is 0.00, with z along the axis of Vzz. These counts move charge from anions to cations, so they compare only between sites with like neighbours, and to about 0.03 electron. A positive imbalance makes Vzz more positive, but uneven p orbitals, which aren't counted, often outweigh it.", "The isomer shift is against a source in Pt, from the density at the nucleus by a straight line that is fitted to the measured shifts of 12 sites. It misses those by nearly a fifth of their range, so the shift isn't given as a value."]}, "run_times": {"this_property": ["r²SCAN single point with electric field gradients (16 atoms, 840 k-points): 3.0 min on 4 vCPUs (Intel Xeon).", "r²SCAN single point with electric field gradients on a coarser k-mesh as a check (16 atoms, 450 k-points): 48 s on 4 vCPUs (Intel Xeon).", "r²SCAN single point (16 atoms, 450 k-points): 23 s on 16 vCPUs (AMD EPYC).", "Together these used 21 vCPU-minutes."]}}